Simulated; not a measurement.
{"formula": "La5Ga2Ge5", "space_group": "C2/m", "property": "optical response and colour of a metal", "method": {"name": "r²SCAN", "program": "dft", "known_error": "In our tests on 21 metals, its reflectance near 633 nm missed the measured one by 4 percentage points in the median, but by 19 to 28 in copper, TiN and AuAl₂, and in an earlier test by 38 in VN."}, "notes": ["The spectrum is that of independent particles, without local fields or spin–orbit coupling. The free electrons' damping isn't calculated, but taken as 0.1 eV. The transitions between bands are smeared by 0.1 eV, and their lifetimes, which would smooth peaks and dips, are left out.", "A reflectance is a flat surface's at normal incidence, and the colour is that of its mirror reflection in daylight. They and ε are means over polarisations. The film is free-standing and has that mean ε, and the sunlight is AM1.5G. The sphere is far smaller than the wavelength, and a value for a range is a mean over photon energy.", "r²SCAN misplaces the f levels of La, so the transitions from or to them are unreliable.", "The lowest plasmon is taken as the first energy at which ε₁ rises through zero with an ε₂ under 2, or under 5 if that zero is sharp. The strongest peak of energy loss can lie far higher. Over 8 eV ε₁ often grazes zero, so the plasmon can be many eV wide, and another zero could have counted. Its energy hasn't been tested against measurement."], "values": {"unscreened_plasma_energy_of_free_electrons_eV": 2.11, "least_unscreened_plasma_energy_over_polarisations_eV": 1.96, "polarisation_of_plasmon_and_onset": "in the direction in which the crystal conducts best", "lowest_plasmon_eV": 13.32, "interband_onset_eV": null, "reflectance_percent": {"450 nm": 47, "550 nm": 51, "633 nm": 52, "650 nm": 52}, "permittivity_at_633_nm": {"ε1": 2.1, "ε2": 21}, "interband_ε2": {"0.5 eV": 46, "0.75 eV": 34, "1 eV": 28, "1.25 eV": 27, "1.5 eV": 26, "2 eV": 20, "3 eV": 14, "5 eV": 8.7}, "colour_CIELAB": {"L*": 77, "a*": 1, "b*": 3, "C*": 4}, "sunlight_absorbed_by_an_opaque_piece_percent": 47, "daylight_through_a_10_nm_film_percent": 25, "width_of_hyperbolic_range_eV": 0.0, "absorption_of_a_small_sphere_in_water_um2_per_um3": {"400 to 700 nm": 15, "700 to 1350 nm": 5.0}, "mean_interband_ε2_from_800_to_2500_nm": 31}, "structure": {"cell": {"a": 15.437, "b": 4.252, "c": 11.761, "beta": 127.48}, "sites": [["La", "2a", 0, 0, 0], ["La", "4i", 0.3173, 0, 0.421], ["La", "4i", 0.3708, 0, 0.1779], ["Ga", "4i", 0.3791, 0, 0.7361], ["Ge", "2c", 0, 0, 0.5], ["Ge", "4i", 0.0635, 0, 0.3199], ["Ge", "4i", 0.301, 0, 0.8688]], "relaxed_in": "r²SCAN", "starting_structure": "a calculated one from the Alexandria database"}, "ground_state": {"method": "r²SCAN", "program": "dft", "energy_above_hull_meV_per_atom": 50, "magnetic_order": "none"}, "notes_on_the_results": {"notes": ["The free electrons' plasma energy is 2.11 eV (2.3 at 14° from a, 2.0 along b and 2.0 at 52° from c). The plasmon is given for light polarised in the direction in which the crystal conducts best. That polarisation's ε₁ first rises through zero at 0.32 eV, but with an ε₂ of 50 that is too damped to count as a plasmon. The lowest zero that is sharp, or has little loss, is the plasmon at 13.32 eV.", "For light polarised in the direction in which the crystal conducts best, the ε₂ of the transitions between bands is already over 1 at 0.3 eV, the lowest energy that is looked at, so no onset is given. A clear window, in which it stays under 1 just above the plasmon, is looked for only where the plasmon lies under 5 eV.", "At 633 nm, by axis, ε is −3.9 + 27i at 5° from c, 2.0 + 17i nearly perpendicular to the bc plane and 8.1 + 18i along b. Depending on the polarisation, the reflectance runs from 47 to 61%, a contrast of 14 points.", "The absorption of a small sphere of it in water has no strong, clear peak between 0.5 and 5 eV, but rises to 60 μm² per μm³ by 5 eV. The sphere's plasmon needs ε₁ near −3.5 and a small ε₂.", "From 1.65 eV to 4.93 eV, ε₁ is negative for one polarisation and positive for another, and that is the widest of several such stretches. But to count as hyperbolic it has to be larger in size than ε₂ in both, and no such range is 0.05 eV wide. Within that stretch it comes nearest at 2.20 eV, where ε is −5.5 + 19i at 12° from c and 6.2 + 19i along b."]}, "run_times": {"this_property": ["r²SCAN single point with independent-particle optics (12 atoms, 200 k-points, 100-point k-mesh for the optics, 222 bands, k·p interpolation between the k-points): 1.8 min on 16 vCPUs (Intel Xeon)."]}}